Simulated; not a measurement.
{"formula": "Ba2Ca2Au3", "space_group": "C2/m", "property": "orbital make-up of the electronic states", "method": {"name": "r²SCAN, with Löwdin's projections of the states", "program": "our DFT code", "known_error": "In our tests on 61 crystals, our DFT code and VASP agreed within 0.05 eV on a centre and 1 point on a share nine times in ten, but another choice of orbitals often changes a share by 10 to 60% of itself, and typically moves a centre by 0.1 eV, or by 0.3 for an early metal's d and 0.7 for a metal's p."}, "notes": ["Our DFT code projects the states on free atoms' orbitals, made orthogonal by Löwdin's method, and our own script averages over energy, so counts and shares are approximate.", "A shell's centre is the mean energy of the middle 80% of its filled states, over all its element's atoms, and its marks are the means around their 10% and 90% points. Its count includes its share of the bonds, so a formally empty shell has one too.", "Energies are from the Fermi level, and states are counted down to −12 eV, or −17 for Ba 5p. A shell may have gaps between its marks, so its centre is a mean and needn't be a level. Weight in a distant band can pull a mark far out, and the centre too.", "Densities of states are of both spins, and are converged to about 5%, except beside narrow peaks and in dips. Those at the Fermi level are averaged over about 0.1 eV, so beside a steep edge they take in its tail.", "The rest of the states lies in shells that aren't named, such as most elements' outer s, or in no orbital, as between the atoms. Most metals' empty p shells aren't projected on, so their neighbours' counts and shares take in part of that weight.", "The empty d shells of Ba and Ca are projected on for the shares, and not for the counts.", "The d shells of Ba and Ca are wide enough to take in part of the neighbours' states, so their weight at the Fermi level can be too high.", "These states are calculated without spin–orbit coupling, which would split Au 5d and Ba 5p."], "values": {"filled_shells": {"Ba 5p": {"electrons_per_atom": 6.0, "centre_eV": -14.32, "lower_mark_eV": -14.5, "upper_mark_eV": -14.1}, "Au 5d": {"electrons_per_atom": 9.9, "centre_eV": -4.75, "lower_mark_eV": -5.0, "upper_mark_eV": -4.2}}, "states_at_the_fermi_level_per_eV_per_atom": 0.58, "mean_states_per_eV_per_atom_in_ranges_from_the_fermi_level": {"−1.5 to 0 eV": 0.48, "−0.3 to 0 eV": 0.56, "0 to 0.3 eV": 0.52, "0 to 1.5 eV": 0.98}, "shares_at_the_fermi_level_percent": {"Ba 5d": 37, "Ca 3d": 22, "Au 5d": 2, "the rest": 39}, "states_at_the_fermi_level_per_eV_per_atom_of_its_element": {"Ba 5d": 0.75, "Ca 3d": 0.44, "Au 5d": 0.028}}, "structure": {"cell": {"a": 17.655, "b": 4.722, "c": 14.101, "beta": 126.3}, "sites": [["Ba", "4i", 0.1143, 0, 0.4683], ["Ba", "4i", 0.2275, 0, 0.8229], ["Ca", "4i", 0.0859, 0, 0.1553], ["Ca", "4i", 0.4415, 0, 0.1723], ["Au", "4i", 0.1307, 0, 0.9807], ["Au", "4i", 0.3491, 0, 0.6865], ["Au", "4i", 0.4315, 0, 0.3769]], "relaxed_in": "r²SCAN", "starting_structure": "a calculated one from the Alexandria database"}, "ground_state": {"method": "r²SCAN", "program": "our DFT code", "energy_above_hull_meV_per_atom": 79, "magnetic_order": "none"}, "notes_on_the_results": {"notes": ["Within 1.5 eV of the Fermi level the density of states, per eV and atom and averaged over about 0.1 eV, is highest (1.30) at +1.35 eV. Within 1.5 eV of the Fermi level it is lowest (0.028) at the lower end of that range."]}, "run_times": {"this_property": ["Our DFT code, r²SCAN single point with density of states, 2 runs (14 atoms, 8×8×8 k-mesh, 15×15×15 k-mesh for the density of states): 7.0 to 8.2 min each on 16 vCPUs (Intel Xeon).", "Of these, the runs added for the analysis of the shells (methods run: r²SCAN) used 1.9 vCPU-hours.", "Of these, the runs added for the analysis of the Fermi level (methods run: r²SCAN) used 2.2 vCPU-hours.", "A calculation may also rest on runs that weren't added for it."]}}